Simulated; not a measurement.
{"formula": "Hf4SiC2P", "space_group": "P-6m2", "property": "Bader charges", "method": {"name": "r²SCAN, with Bader's analysis of the density", "program": "our DFT code", "known_error": "In our tests on over 100 crystals, our DFT code's and VASP's mean charges of an element differed by 0.01 e in the median, and by about 0.3 e at most, in perchlorates, where our DFT code's match a calculation with all the electrons."}, "notes": ["Sites are numbered by element in the order of the structure's list, and are given only where an element's atoms differ by 0.05 e or more.", "A Bader charge is not an oxidation state: in a salt it's usually smaller, and in an alloy it also counts how the atoms share the space.", "Our own script averages the atoms' charges, and gives any maximum of the density on a bond between two like atoms of a non-metal or metalloid to those atoms.", "Electrons between the atoms, as in an electride, count as an atom's unless the density has a maximum there.", "The values leave out spin–orbit coupling."], "values": {"mean_charges_e": {"Hf": 1.81, "Si": -1.25, "C": -2.19, "P": -1.6}, "charges_of_unlike_sites_e": {"Hf1": 1.88, "Hf2": 1.73}, "mean_basin_volumes_Å3": {"Hf": 12.5, "Si": 23.1, "C": 14.4, "P": 20.6}}, "structure": {"cell": {"a": 3.354, "c": 12.594}, "sites": [["Hf", "2g", 0, 0, 0.3605], ["Hf", "2h", "1/3", "2/3", 0.1607], ["Si", "1a", 0, 0, 0], ["C", "2i", "2/3", "1/3", 0.2596], ["P", "1d", "1/3", "2/3", 0.5]], "relaxed_in": "r²SCAN", "starting_structure": "a calculated one from the Open Quantum Materials Database"}, "ground_state": {"method": "r²SCAN", "program": "our DFT code", "energy_above_hull_meV_per_atom": 81, "magnetic_order": "none"}, "run_times": {"this_property": ["Our DFT code, r²SCAN single point with Bader charges (8 atoms, 900 k-points): 40 s on 4 vCPUs (Intel Xeon)."]}}